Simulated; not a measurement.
{"property": "binding of a point defect to a dislocation", "host": "GaN", "host_structure": "wurtzite", "dislocation": "threading mixed (a+c) dislocation", "burgers_vector": "1/3⟨11-23⟩, 6.08 Å long", "line": "[0001]", "glide_plane": "{1-100}", "form": "a bonding from a further search, split or spread over 8 Å", "defect": "B in place of Ga", "series": ["Substitutes for Ga, and its vacancy, at the threading mixed (a+c) dislocation in GaN, by defect", "B in place of Ga at the dislocations of GaN, by dislocation"], "definition": "The defect's energy in the perfect crystal less that at its best place found at the core, each over the same cell without it, so that a positive value means attraction. The defect is defined by the atoms added and removed, and may take any shape. The main value has the Fermi level at the middle of each method's own gap, and on each side the charge that HSE06 makes stable there, among those found. The cores' own bands keep their filling.", "cell": "A periodic cell of 672 atoms, 10.4 Å long along the line, has two straight dislocations of opposite sign. Each lies 17 Å from the nearest other, and the cell was strained to cancel its mean stress, except along the line. One dislocation takes the defect.", "method": "Plane-wave PAW DFT in our DFT code, at 0 K, with no vibrations or spin–orbit coupling. Every run has a cutoff of 330 eV (the middle of its fade, and below the program's default for many elements) and Gaussian smearing of 0.01 eV. r²SCAN relaxed the structures, at its own lattice. The values in HSE06 and a dielectric-dependent r²SCAN hybrid (18.4% exact exchange, which is 1/ε∞ in r²SCAN) are single points on those. Each supercell's energy follows our DFT code's search for lower electronic states, magnetic ones included. The reference is a perfect supercell of 672 atoms with the same length along the line. Forces are under 0.02 eV/Å, at the k-point (¼, ¼, ¼). Charged cells have Kumagai and Oba's correction, with r²SCAN's static permittivity (a mean of 9.9), and the two cells are aligned by the potential at the atoms farthest from the cores. A charge counts only where our own test finds its carriers bound to the defect, and not spread through the cell or along a core. A carrier that only a hybrid's own relaxation would trap is missed.", "search": "At the core the learned potential PET-MAD made 64 relaxations, from unlike sites and from random leaps. At each charge of the main search another learned potential relaxed 44 starts. DFT relaxed 6 structures: the lowest of those and some sites picked for their strain or bonding. The perfect crystal was searched likewise, with 5 in DFT.", "known_errors": "This kind of calculation missed its small check against measurements. In Si, r²SCAN binds neutral O 44% and neutral B 90% more strongly than measured, and neutral Au 53% more weakly, though measurements average over sites. A weaker check of sites, mostly against images of nitride alloys, passed with 9 of 10: in eight cases in GaN, AlN and diamond (four from one experiment) r²SCAN puts the solute on the observed side of the core, as its size alone would, and in GaN it picks the dislocation that gathers more Al, but not the one that gathers more Mg. Binding energies in other hosts, and the charge levels, are unchecked. In 15 repeats, a cell with 1.8 times the atoms changed r²SCAN's binding by 0.025 eV (3%) on average, and by up to 0.08 eV (20%) for a charged dopant in GaAs. In 5, a longer line changed it by 0.016 eV (1%) on average. In 29 random cases, two searches from different seeds, one twice as wide and neither with exchanges of atoms, gave main values within 0.05 eV in 25. For a vacancy and an interstitial in SiC they differed by 0.6 and 0.7 eV (19 and 66%). In 6 cases the energy at some charge differed by over 0.1 eV, so the other charges and the levels are less sure. On 67 bindings in 14 semiconductors, r²SCAN in VASP differed by 0.024 eV (2%) on average, and at most by 0.18 eV (43%), for Cu in InP. That leaves out five in which VASP ended in another spin state, and those in which it gave no value. In 58 tests of r²SCAN, PBEsol and RPBE on small cells, these settings gave forces within 0.5% of those at 600 eV with the default cores.", "charge": {"at_the_core": 0, "in_the_perfect_crystal": 0}, "binding_energy_eV": {"r²SCAN": 2.53, "HSE06": 2.61, "dielectric-dependent r²SCAN hybrid": 2.77}, "by_charge": {"+2": {"r²SCAN at the core": "not calculated", "r²SCAN in the perfect crystal": "leaves holes in a band"}, "0": {"r²SCAN at the core": "3 N at 1.44–1.58 Å, 0.0 μB", "r²SCAN in the perfect crystal": "4 N at 1.66–1.68 Å, 0.0 μB", "binding_eV": {"r²SCAN": 2.53, "HSE06": 2.61}}, "−2": {"r²SCAN at the core": "not calculated", "r²SCAN in the perfect crystal": "leaves electrons in a band"}}, "charge_levels": {"about": "Transitions between the charges that count, in eV above the perfect crystal's valence edge, so with no shallow, hydrogen-like ones. HSE06 has only the charges that r²SCAN makes stable in or near its gap, at the core or in the crystal. The core's are given only within the window in which the clean core stays neutral, as judged by the clean array's bands and by opening or forming a bond to trap two carriers, with like trials of one.", "r²SCAN": {"crystal's_gap": 2.37, "in_the_perfect_crystal": "none found", "at_the_core": "none found"}, "HSE06": {"crystal's_gap": 3.21, "in_the_perfect_crystal": "none found", "at_the_core": "none found"}}, "by_place": {"about": "r²SCAN's binding at each unlike place that it relaxed, with the charge 0 there and in the perfect crystal.", "columns": ["x from the core's middle (Å)", "y", "the clean site's volume (% over the crystal's)", "nearest atoms", "binding (eV)"], "rows": [[0.2, 4.9, 8.5, "3 N at 1.44–1.58 Å", 2.53], [1.4, 5.6, -7.8, "3 N at 1.40–1.52 Å", 1.86], [2.7, -0.6, 1.3, "3 N at 1.45–1.52 Å", 1.71], [2.8, -2.8, 10.3, "3 N at 1.48–1.54 Å", 1.63], [1.0, -4.2, 16.0, "3 N at 1.48–1.60 Å"], [-9.2, 9.7, 0.1, "4 N at 1.64–1.68 Å", -0.01, "between the dislocations"]]}, "structures_in_r²SCAN": {"about": "Of the main states. Atoms are given in Å from the guest, with z along the line, and at the core y normal to {1-100}. The crystal's nearest neighbours are 1.95 Å apart. A Löwdin charge depends on its basis, and suits only a comparison of the two places.", "clean_core": {"period_ang": 5.18, "in_5.18_ang_of_line": {"rings_of_3_4_5_or_7_atoms": {"4": 2}, "atoms_without_their_four_usual_neighbours": {"Ga bonded to 3 N": 2, "N bonded to 3 Ga": 2}}, "shortest_and_longest_bonds_ang": {"Ga–N": [1.84, 2.31]}, "least_and_greatest_bond_angle_deg": [81, 143]}, "at_the_core": {"ang_from_the_core's_middle": 4.9, "side": "the extra half-plane's (compressed)", "clean_site's_Voronoi_volume_percent_over_the_crystal's": 8.5, "clean_site's_neighbours": {"N": 3}, "electron's_potential_energy_at_the_clean_site_over_the_far_atoms'_eV": -0.65, "nearest_atoms": "3 N at 1.44–1.58 Å", "ang_off_its_site": 0.35, "host_atoms_that_moved_over_0.3_bonds": 0, "Lowdin_charge_e": 0.39, "moment_added_to_the_cell_muB": 0.0, "atoms": ["B 0.00 0.00 0.00", "N 0.03 -0.40 1.38", "N -1.32 0.37 -0.49", "N 1.22 0.33 -0.95", "Ga 1.62 0.31 2.01", "Ga -1.45 2.22 0.10", "Ga 1.61 2.17 -0.37", "Ga -1.31 0.32 -2.42", "Ga -2.80 -0.56 0.61", "Ga -1.32 0.36 2.68", "N 1.62 2.17 1.56", "Ga 2.96 -0.60 -0.85", "N 0.02 3.11 -0.79", "Ga -0.70 -2.95 1.18", "N 3.09 -0.54 1.06", "N -1.51 2.16 2.03", "N 1.18 -3.10 0.56", "Ga 1.54 0.26 -3.01", "N -2.41 -2.40 0.36"]}, "in_the_perfect_crystal": {"nearest_atoms": "4 N at 1.66–1.68 Å", "ang_off_its_site": 0.01, "host_atoms_that_moved_over_0.3_bonds": 0, "Lowdin_charge_e": 0.41, "moment_added_to_the_cell_muB": 0.0, "relaxation_volume_from_the_cell's_pressure_ang3": -13.2, "atoms": ["B 0.00 0.00 0.00", "N -1.36 -0.78 -0.55", "N 0.00 1.57 -0.55", "N 1.36 -0.78 -0.55", "N 0.00 0.00 1.68", "Ga 1.56 -0.90 2.52", "Ga -1.56 -0.90 2.52", "Ga 0.00 1.80 2.52", "Ga -1.54 -2.69 0.01", "Ga 3.10 0.02 0.01", "Ga -3.10 0.02 0.01", "Ga 1.54 -2.69 0.01", "Ga 1.56 2.68 0.01", "Ga -1.56 2.68 0.01", "Ga 0.00 1.78 -2.54", "Ga -1.54 -0.89 -2.54", "Ga 1.54 -0.89 -2.54", "N 0.00 0.00 -3.27"]}}, "run_times": ["r²SCAN relaxation of the host alone in the dipole's cell, with a search for lower electronic states, in our DFT code (672 atoms): 1,044 s on 32 vCPUs (AMD EPYC).", "a search of a defect's sites and shapes, with the learned potential PET-MAD, 2 runs (672 atoms): 233 to 332 s each on 16 vCPUs (AMD EPYC).", "r²SCAN relaxation of the defect in the dipole's cell, with a search for lower electronic states, in our DFT code, 6 runs (672 atoms): 42 to 69 s each on one H100.", "relaxations with a learned potential, and not DFT, 6 runs (672 atoms): 6 to 17 s each on one shared H100.", "HSE06 single point of the defect in the dipole's cell, with a search for lower electronic states, in our DFT code (672 atoms): 93 s on one H100.", "HSE06 single point of the host alone in the dipole's cell, with a search for lower electronic states, in our DFT code (672 atoms): 86 s on one H100.", "r²SCAN relaxation of carriers that the clean core traps, in the dipole's cell, with a search for lower electronic states, in our DFT code, 10 runs (672 atoms): 954 to 6,471 s each on 32 vCPUs (AMD EPYC, Intel Xeon).", "r²SCAN relaxation of the host after the guest has left, in the dipole's cell, with a search for lower electronic states, in our DFT code (672 atoms): 1,127 s on 32 vCPUs (AMD EPYC).", "HSE06 single point of carriers that the clean core traps, in the dipole's cell, with a search for lower electronic states, in our DFT code, which lacked memory, which ended unfinished: 1,293 s on 60 vCPUs (Intel Xeon).", "HSE06 single point of carriers that the clean core traps, in the dipole's cell, with a search for lower electronic states, in our DFT code (672 atoms): 4,823 s on 32 vCPUs (Intel Xeon).", "dielectric-dependent r²SCAN hybrid single point of the defect in the dipole's cell, with a search for lower electronic states, in our DFT code (672 atoms): 113 s on one H100.", "dielectric-dependent r²SCAN hybrid single point of the host alone in the dipole's cell, with a search for lower electronic states, in our DFT code (672 atoms): 103 s on one H200.", "r²SCAN relaxation of the host alone in the perfect supercell, with a search for lower electronic states, in our DFT code (672 atoms): 531 s on 32 vCPUs (AMD EPYC).", "r²SCAN relaxation of the defect in the perfect supercell, with a search for lower electronic states, in our DFT code, 5 runs (672 atoms): 36 to 70 s each on one H100.", "HSE06 single point of the defect in the perfect supercell, with a search for lower electronic states, in our DFT code (672 atoms): 83 s on one H100.", "HSE06 single point of the host alone in the perfect supercell, with a search for lower electronic states, in our DFT code (672 atoms): 81 s on one H100.", "dielectric-dependent r²SCAN hybrid single point of the defect in the perfect supercell, with a search for lower electronic states, in our DFT code (672 atoms): 114 s on one H100.", "dielectric-dependent r²SCAN hybrid single point of the host alone in the perfect supercell, with a search for lower electronic states, in our DFT code (672 atoms): 99 s on one H200."]}